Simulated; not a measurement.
{"formula": "Tl5MnCl8", "space_group": "Cmmm", "property": "altermagnetism and spin splitting", "method": {"name": "r²SCAN+U+rVV10 (U = 1.7 eV on Mn)", "program": "dft", "known_error": "Its classing of a given order agreed with a second analysis for all 137 antiferromagnets in our tests, so it is as sure as the calculated order and structure."}, "notes": ["These values belong to the calculated collinear order, which may well not be the real one, and another order would have others.", "The values leave out spin–orbit coupling.", "The remaining notes are on the crystal's structure and ground state.", "In our tests on five chlorides and bromides, the gap in r²SCAN with a U was up to 1.5 eV too narrow.", "r²SCAN+U+rVV10 can choose the wrong magnetic order, or give one to a crystal that really has none."], "caution": "The crystal's structure or ground state is in some doubt; see the notes after the results.", "structure": {"cell": {"a": 8.818, "b": 12.488, "c": 8.838}, "sites": [["Tl", "2a", 0, 0, 0], ["Tl", "8m", 0.25, 0.25, 0.2523], ["Mn", "2d", 0, 0, 0.5], ["Cl", "4i", 0, 0.2523, 0], ["Cl", "4j", 0, 0.21, 0.5], ["Cl", "8o", 0.1879, 0, 0.3152]], "relaxed_in": "r²SCAN+U+rVV10 (U = 1.7 eV on Mn)", "starting_structure": "a calculated one, made by putting other elements into a structure from the Materials Project or the Crystallography Open Database and relaxing it with the learned potential PET-OMat"}, "values": {"is_altermagnet": false, "largest_spin_moment_within_a_sphere_μB": 3.78}, "ground_state": {"method": "r²SCAN+U+rVV10", "program": "dft", "energy_above_hull_meV_per_atom": 115, "magnetic_order": "antiferromagnetic", "kind_of_order_is_decided_in_this_method": false}, "notes_on_the_results": {"notes": ["In the calculated order, spins are parallel out to 8.82 Å, and opposed in all of the Mn–Mn pairs at 8.84 Å and in all at 11.68 Å. The real crystal's pattern can be another.", "It isn't an altermagnet, since a translation takes one spin's atoms to the other's, which makes the two spins' bands the same at every k-point. None of the orders that were searched is one.", "The remaining notes are on the crystal's structure and ground state.", "The magnetic order is undecided, since the lowest states are too close to rank with confidence.", "The ground state's band edges weren't searched for again with spin–orbit coupling, so its gap with that may be too wide."]}}